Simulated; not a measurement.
{"material": "amorphous SiO₂/largely crystalline HfO₂ with an oxide layer of 75% Li and 25% Mo", "family": "dipole layers between amorphous silica and largely crystalline hafnia", "design": {"dopant": "Mo", "codopant": "Li", "share": 75}, "added_cations_1e14_per_cm2": {"Li": 5.44, "Mo": 1.81}, "method": "Learned potentials made this structure. NEP89 quenched the two films, and PET-MAD relaxed them, and then, with every mass set to 25 u, melted the middle of the stack at 5000 K, held it at 3200 K for 4.5 ps, cooled it to 1400 K in 9 ps and then to 100 K, and relaxed it. r²SCAN in our DFT code at 500 eV (PAW, Γ point, dipole correction) then relaxed it for up to 12 steps, towards 0.12 eV/Å. Atoms tagged 0 stayed where the potentials put them, and those tagged 2 moved as one body. The undoped stacks' and crystalline oxides' values were calculated beforehand in our DFT code, with the same PAW files. A threshold shift is the vacuum step of a blank, which is the same stack with a layer of HfO₂, less this stack's.", "check_against_measurements": {"summary": "This method missed its check against measured shifts twice. At first, against the stack with no layer, only three of La, Al, Y, Mg and Sc had the right sign, where four were asked. The blank was brought in after that, and Ti, Ta, Sr and three lanthanides were tried, the last with Y standing in for them in the melt. Differences between layers were then 0.32 V off (root mean square), where 0.25 was allowed and predicting no change gives 0.44. Against the blank, ten of the 11 shifts were too negative, and two of the three measured as positive weren't reproduced. The most negative shift was about twice the largest reported for it, and for the four new elements with negative measured shifts, differences were no better than predicting none. So the check supports a large change's direction, and not its size. Most measured doses are unknown, and two values are inferred from abstracts. The other elements, and the gap, thickness and energy, are unchecked.", "properties": {"threshold shift": {"bar": "missed, with differences between layers 0.32 V off, where 0.25 was allowed and predicting no change gives 0.44, and two of three measured positive shifts not reproduced", "least_change_taken_as_resolved": "0.75 V"}}}, "limits": "There is no silicon channel, gate metal or fixed charge, and the layer was put at the interface by hand. The potentials have no explicit long-range electrostatics. PET-MAD's energies favour large dipoles more than r²SCAN's do, so it probably exaggerates differences between layers. The slab's free faces can set its gap. The melt's height is fixed by an assumed volume for each oxide, which the added thickness mostly repeats.", "zero_of_the_shifts": "The blank only adds HfO₂ to HfO₂, which should shift nothing, yet its vacuum step lies 0.26 ± 0.05 V from that of the stack with no layer, for an unknown cause. So the zero of these shifts is unsure by about that much, and those from the blank were mostly more negative than the measured ones.", "cells": 128, "threshold_shift_V": {"mean": -0.818, "standard_error": 0.082}, "added_thickness_angstrom": {"mean": 1.797, "standard_error": 0.025}, "slab_gap_r2SCAN_plus_HSE06_opening_eV": {"mean": 3.45, "standard_error": 0.055}, "energy_per_cation_from_crystalline_oxide_eV": {"mean": -0.535, "standard_error": 0.034}, "single_cells_shifts_V": [0.5, -2.14, -0.51, -2.42, -0.65, 0.42, 0.61, -0.35, -0.12, -1.4, -0.24, -2.15, -0.27, -0.72, 0.05, -1.99, -2.15, -1.91, -1.24, 0.07, -0.83, 0.03, -0.13, -0.15, 0.15, -0.36, -1.3, -0.65, -0.81, -3.37, -1.12, -1.04, -0.78, -1.31, -0.7, -0.81, -0.44, 0.32, -0.15, -1.36, -1.88, 0.02, -0.2, -2.0, -0.83, -1.15, 0.44, -0.03, -0.04, -1.99, -1.84, -0.15, -0.86, -0.16, -1.2, -2.67, -1.34, -1.22, -0.55, -0.56, -0.78, -1.77, -0.55, -0.56, -1.2, -1.33, -1.89, -0.65, -0.24, -1.96, -0.37, 0.96, -0.23, -0.34, -0.49, -1.93, -0.41, -1.73, -2.36, -0.27, -0.57, -1.77, -0.2, -2.2, 0.23, -0.84, -1.75, 1.49, -0.76, -1.98, -1.6, 0.37, -0.76, 1.26, -0.21, 0.05, -1.79, -0.43, 0.38, -2.24, -1.75, -1.65, 0.25, -2.87, -1.53, -1.42, -1.85, -1.44, -0.16, -1.91, -0.34, -1.61, 1.23, 0.54, -0.44, -0.83, -0.53, -1.09, -0.88, -0.59, 0.03, -2.08, -0.3, -1.98, 0.39, -0.86, -0.6, 0.67], "report": "Means over 128 cells, each ± its standard error. Learned potentials melted, quenched and relaxed them, and r²SCAN relaxed their middles further.\nThreshold shift from the blank: −0.82 ± 0.08 V. Single cells scatter by 0.92 V, with quartiles of −1.61, −0.71 and −0.19 V.\nThat is a dipole of −0.30 ± 0.03 D for each added cation, counted positive where the hafnia's side is positive.\nFrom the stack with no layer, the shift would be −0.55 ± 0.09 V. The check against measurements didn't settle which zero is better.\nFormal ionic charges on the same atoms, with no electronic screening, would give −0.84 ± 0.34 V from the blank.\nIn 4 of the cells, HSE06 at fixed atoms moves the shift by −0.04 ± 0.02 V. That isn't included.\nNo measured shift was compared for Li.\nNo measured shift was compared for Mo.\nLi: effective coordination number 3.1, with Li–O bonds of 1.96 Å. Of its oxygens, 47% also bind Si and 56% Hf. Its depths have a standard deviation of 2.7 Å.\nMo: effective coordination number 4.1, with Mo–O bonds of 1.80 Å. Of its oxygens, 17% also bind Si and 55% Hf. Its depths have a standard deviation of 1.4 Å.\nAgainst the stack with no layer, Si–O–Si bridges change by −0.5 ± 0.2 a cell, and oxygens on just one Si by +1.3 ± 0.4. Against the blank, whose HfO₂ itself opens about two bridges, they change by +1.5 ± 0.2 and −2.8 ± 0.4.\nThickness added to the stack with no layer: +1.80 ± 0.03 Å. The melt was held 1.73 Å taller, by an assumed 23.9 Å³ for each added cation with its oxygen, so this thickness mostly repeats an input.\nGap of the whole slab: 3.45 ± 0.06 eV, against 5.09 in the blank. It is r²SCAN's mean of 2.36 eV, plus the 1.08 eV that HSE06 adds in 4 of the cells.\nIn r²SCAN the highest filled state lies 94% on O, with 39% in the two unmelted outer layers. In r²SCAN the lowest empty state lies 57% on Mo, 38% on O, with 1% in the two unmelted outer layers. A state's shares are as our DFT code divides it among the atoms, and another division would give other shares.\nEnergy to take in a cation from Li₂O (space group 225, relaxed in r²SCAN in VASP) and MoO₃ (space group 52, relaxed in r²SCAN in VASP): −0.54 ± 0.03 eV. It includes what the fast quench leaves in the glass.\nr²SCAN's root mean square force on the melted atoms was 0.23 eV/Å before it relaxed them. The largest force left in a cell has a median of 0.10 eV/Å, and is at most 1.57.", "run_times": ["melt and quench of 2 cells with the learned potential PET-MAD, 64 runs (161 atoms): 2,026 to 5,312 s each on 4 vCPUs (AMD EPYC, Intel Xeon).", "r²SCAN relaxation in our DFT code, 128 runs (161 atoms): 101 to 1,311 s each on 16 vCPUs (AMD EPYC, Intel Xeon).", "HSE06 single point in our DFT code, 4 runs (161 atoms): 416 to 1,036 s each on 16 vCPUs (AMD EPYC, Intel Xeon)."]}